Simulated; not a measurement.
{"formula": "Ba3Ir2O9", "space_group": "R-3c", "property": "Bader charges", "method": {"name": "r²SCAN, with Bader's analysis of the density", "program": "our DFT code", "known_error": "In our tests on over 100 crystals, our DFT code's and VASP's mean charges of an element differed by 0.01 e in the median, and by about 0.3 e at most, in perchlorates, where our DFT code's match a calculation with all the electrons."}, "notes": ["Sites are numbered by element in the order of the structure's list, and are given only where an element's atoms differ by 0.05 e or more.", "A Bader charge is not an oxidation state: in a salt it's usually smaller, and in an alloy it also counts how the atoms share the space.", "Our own script averages the atoms' charges, and gives any maximum of the density on a bond between two like atoms of a non-metal or metalloid to those atoms.", "The values leave out spin–orbit coupling.", "The remaining notes are on the crystal's structure and ground state.", "With spin–orbit coupling a gap in r²SCAN is usually too narrow, so it needn't be nearer the real one than the gap without.", "The magnetic orders were compared without spin–orbit coupling, which is strong on Ir, and can change which is lowest.", "r²SCAN can choose the wrong magnetic order, or give one to a crystal that really has none."], "caution": "The crystal's structure or ground state is in some doubt; see the notes after the results.", "values": {"mean_charges_e": {"Ba": 1.65, "Ir": 2.13, "O": -1.02}, "charges_of_unlike_sites_e": {"O1": -1.11, "O2": -0.98}, "mean_basin_volumes_Å3": {"Ba": 22.4, "Ir": 10.7, "O": 12.8}}, "structure": {"cell": {"a": 10.042, "c": 14.025}, "sites": [["Ba", "18e", 0.3361, 0, 0.25], ["Ir", "12c", 0, 0, 0.1498], ["O", "18e", 0.852, 0, 0.25], ["O", "36f", 0.0013, 0.1635, 0.4127]], "relaxed_in": "r²SCAN", "starting_structure": "a calculated one from the Alexandria database"}, "ground_state": {"method": "r²SCAN", "program": "our DFT code", "energy_above_hull_meV_per_atom": 0, "magnetic_order": "antiferromagnetic"}, "notes_on_the_results": {"notes": ["The remaining notes are on the crystal's structure and ground state.", "Without a U, the gap in r²SCAN of a compound with moments on an open d shell can be several times too narrow."]}, "run_times": {"this_property": ["Our DFT code, r²SCAN single point with Bader charges (28 atoms, 108 k-points, spin-polarised): 49 s on 16 vCPUs (AMD EPYC)."]}}